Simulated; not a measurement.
{"formula": "CrPo2", "space_group": "Pnnm", "property": "electric field gradients and quadrupole couplings", "method": {"name": "r²SCAN+rVV10", "program": "dft", "known_error": "In our tests on 74 crystals, none a known magnet or with a U, 83 quadrupole couplings lay typically 10% from the measured ones, but small ones can be far off, and in four salts with nearly degenerate d orbitals Fe's Mössbauer splittings were mostly 1.6 to 3 times too large."}, "notes": ["The gradients are for atoms at rest. Vzz is the tensor's principal value of largest size. A coupling is the size of eQVzz/h, for the isotope's tabulated quadrupole moment Q (Stone, IAEA, INDC(NDS)-0833, 2021).", "Spin–orbit coupling is left out, which can move the gradients at and beside Po. In our tests it moved some heavy elements' by next to nothing, and Bi's in Bi₂Se₃ by over half.", "We haven't compared a gradient at Po with measurement, so the known error doesn't cover it.", "The gradients are those of the magnetic state, whose order, uneven filling of the orbitals or slight distortion can give a site a gradient or an asymmetry that the structure's symmetry forbids. Where it makes a site's atoms differ, the largest is given. An NQR line leaves out the hyperfine field of that order, which would split it.", "The remaining notes are on the crystal's structure and ground state.", "Nearly all the compounds of Po from which the hull is built are copies of like elements' compounds, so a missing competing phase is likelier than usual.", "r²SCAN puts the magnetic metals Cr, Fe and Co too low in energy beside many of their compounds, so one that has been made can seem unstable, most of all where that element is among its competing phases.", "r²SCAN+rVV10 can give a metal moments that are too large, or that the real one lacks, and can choose the wrong order.", "r²SCAN's large moments on Cr made several metals' volumes over 5% too large in our tests."], "caution": "Some of these results are doubtful; see the notes after them.", "structure": {"cell": {"a": 5.821, "b": 6.967, "c": 4.27}, "sites": [["Cr", "2a", 0, 0, 0], ["Po", "4g", 0.2189, 0.3635, 0]], "relaxed_in": "r²SCAN+rVV10", "starting_structure": "a guess, made by putting other elements into another crystal's structure, with its cell estimated from like compounds, by learned potentials and a fit to DFT's volumes"}, "values": {"sites": {"Cr": {"Vzz_1e21_V_per_m2": -0.76, "asymmetry": 0.55, "Vzz_axis": "along c", "isotope": "53Cr", "quadrupole_coupling_size_MHz": 2.77, "highest_NQR_line_MHz": 1.45}, "Po": {"Vzz_1e21_V_per_m2": 73.3, "asymmetry": 0.32}}}, "ground_state": {"method": "r²SCAN+rVV10", "program": "dft", "energy_above_hull_meV_per_atom": 57, "magnetic_order": "antiferromagnetic"}, "notes_on_the_results": {"notes": ["By Löwdin's projections, Cr's d orbitals hold 4.91 electrons, and dxy + dx²−y² − (dxz + dyz)/2 − dz² is −0.01, with z along the axis of Vzz. These counts move charge from anions to cations, so they compare only between sites with like neighbours, and to about 0.03 electron. A positive imbalance makes Vzz more positive, but uneven p orbitals, which aren't counted, often outweigh it.", "At Po, a coarser mesh of k-points may change the gradient by up to a quarter, or by 0.04 × 10²¹ V/m² where it is small.", "The remaining notes are on the crystal's structure and ground state.", "Another structure of this formula, one built by analogy with a form of CrTe₂, in space group P-3m1, lies 49 meV per atom below the crystal.", "In its magnetic order, a distortion shifts atoms by up to 0.02 Å, which is averaged out in the structure that is given."]}, "run_times": {"this_property": ["r²SCAN+rVV10 single point with electric field gradients, 2 runs (12 atoms, spin-polarised): 25 s (240 k-points) and 98 s (528 k-points) on 16 vCPUs.", "r²SCAN+rVV10 single point (12 atoms, 240 k-points, spin-polarised): 89 s on 16 vCPUs (Intel Xeon).", "Together these used 57 vCPU-minutes."]}}